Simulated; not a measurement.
{"formula": "BiInS2", "space_group": "R-3m", "property": "plasma frequency and Fermi velocity", "method": {"name": "r²SCAN+rVV10", "program": "The DFT code and BoltzTraP2 26.3.1", "known_error": "In our tests on 28 metals, its plasma frequencies missed the measured ones by 13% in the median and were mostly too high, most of all in the magnets Fe and FeSn, at 1.7 and 2.6 times the measured."}, "notes": ["BoltzTraP2 interpolated the bands from 595 irreducible k-points. The sums over the Fermi surface are at 300 K, without spin–orbit coupling. The plasma frequency is Drude's, unscreened. All electrons are taken to have one mean free path λ, which isn't calculated. Correlations that make electrons heavier are left out."], "values": {"plasma_frequency_eV": 4.44, "rms_fermi_velocity_1e5_m_per_s": 12.1, "resistivity_times_mean_free_path_1e-16_ohm_m2": 30.2, "lowest_plasma_frequency_eV": 0.79, "highest_plasma_frequency_eV": 5.41, "resistivity_times_mean_free_path_along_best_axis_1e-16_ohm_m2": 20.3, "resistivity_times_mean_free_path_along_worst_axis_1e-16_ohm_m2": 970}, "structure": {"cell": {"a": 3.726, "c": 25.308}, "sites": [["Bi", "3a", 0, 0, 0], ["In", "3b", 0, 0, 0.5], ["S", "6c", 0, 0, 0.109]], "relaxed_in": "r²SCAN+rVV10", "starting_structure": "a calculated one from the Alexandria database"}, "ground_state": {"method": "r²SCAN+rVV10", "program": "dft", "energy_above_hull_meV_per_atom": 30, "magnetic_order": "none"}, "notes_on_the_results": {"notes": ["The plasma frequency is 5.41 eV in the ab plane and 0.79 along c, with a root mean square of 4.44. On their own k-mesh, these sums have 0.13 states per eV and atom at the Fermi level.", "The resistivity times λ is 20.3 × 10⁻¹⁶ Ω m² in the ab plane and 970 along c, with a harmonic mean of 30.2."]}, "run_times": {"this_property": ["r²SCAN+rVV10 single point with band energies, 4 runs (4 atoms, 512 k-points): from 8 s (bands at 88 k-points) to 15 s (bands at 320 k-points) on 4 vCPUs (AMD EPYC), summing to 48 s.", "r²SCAN+rVV10 single point with band energies (4 atoms, 512 k-points, bands at 595 k-points): 10 s on 16 vCPUs (AMD EPYC).", "BoltzTraP2, band interpolation and Boltzmann transport, 3 runs (4 atoms, 2 bands): from 7 s (88 irreducible k-points) to 9 s (595 irreducible k-points) on 4 vCPUs (AMD EPYC), summing to 23 s.", "Together these used 7.4 vCPU-minutes."]}}